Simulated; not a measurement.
{"property": "capture of carriers at a defect's level", "host": "β-Ga₂O₃", "formula": "Ga2O3", "space_group": "C2/m", "defect": "Li on a site of Ga next to N on a site of O", "symbol": "Li_Ga–N_O", "level": "(+3/+2)", "lies_on": "site 1 of Ga's 2 kinds (4 O at a mean 1.84 Å in the crystal) and site 3 of O's 3 kinds (3 Ga at a mean 1.87 Å in the crystal)", "series": ["Capture at the levels of Li_Ga–N_O in β-Ga₂O₃", "Capture at the (+3/+2) level of Li_Ga in β-Ga₂O₃, alone and with a neighbouring defect", "Capture at the (+3/+2) level of N_O in β-Ga₂O₃, alone and with a neighbouring defect"], "method": "Every value is calculated by DFT, and not measured, in our plane-wave PAW DFT code. Each is under its method's name: the screened hybrid HSE06; DD-r²SCAN, which is r²SCAN with a share of 1/ε∞ = 0.265 of unscreened exact exchange; the middle-range hybrid HISS; or plain r²SCAN, whose gap is too narrow. The cell has 170 sites, on r²SCAN's lattice, with one mean-value k-point and smooth cutoffs centred on 510 eV (HSE06 and HISS) and 540 eV (DD-r²SCAN and r²SCAN). Each charge's start came from a search of many sites, shapes and spins in r²SCAN and HSE06, on an earlier build. HSE06 relaxed those starts. To find two states that a downhill path joins, one charge's structure is then given the other charge and relaxed. Each method relaxed both states at those spins, and followed each along the line through the minima, with closed shells kept unpolarised. Lower electronic states were searched for at both minima's structures, and not at the other points. The points take a looser SCF tolerance than the default, which moved a test's energy by under 0.2 meV. Where the carrier leaves its orbital on the defect, the difference of the two curves is extended as a straight line. Levels have Kumagai and Oba's correction (Phys. Rev. B 89, 195205), and count from that method's own band edges. The ions beyond the cell are added, as a second vibration that a point charge displaces, to the relaxation energies, Huang–Rhys factors, light, barriers and cross-sections. Cross-sections follow Alkauskas, Yan and Van de Walle (Phys. Rev. B 90, 075202), on each method's anharmonic curves. All take HSE06's electron–phonon coupling with the bands within 26 meV of the edge, uncorrected for the cell's charge, and a point charge's Sommerfeld factor at HSE06's harmonic mean mass. That analysis is by our own code. There is no spin–orbit coupling, dispersion term, vibrational entropy or narrowing of the gap by vibrations.", "lab_check": {"result": "This kind missed most of the marks that were set before it was compared with measurements. Only its levels passed. The figures are HSE06's, mostly for Si, Ge and GaN, and no gate oxide or silicon nitride was checked.", "levels": "Passed in HSE06 and DD-r²SCAN, and missed in the other two. 55 of 57 were found, and missed by 0.13 eV on average (10% of the gap), and by up to 0.67. DD-r²SCAN's missed by 0.13, HISS's by 0.18 and r²SCAN's by 0.28. Differences within a host missed by 0.14 eV, which is 90% of their mean size, though those over 0.2 eV had the right sign in 93% of pairs. The only three in oxides (Ga₂O₃ and ZnO) were all about 0.4 eV too shallow (34 to 71% of their depth). HSE06's gaps of GaN and AlN are 8% too narrow, and the other hybrids' 5 to 16% too wide. Oxides' gaps may be further off.", "relaxation_energies": "Missed. 20 were too large by 0.17 eV on average (53% of the measured mean), as an offset and not a factor, and the other hybrids' were larger still. In GaN about 0.07 eV of that comes from how the measured ones are defined. Changes within a host were good to 28%, and those over 0.1 eV had the right sign in 96% of pairs. Ten phonon energies were 37% too low, largely as they leave out the ions beyond the cell.", "light": "Missed. All 16 energies were too low, by 0.45 eV on average (17%; DD-r²SCAN's missed by 12% and HISS's by 11%) and by up to 1.3 in ZnO, though changes over 0.2 eV within a host all had the right sign. Ten widths in GaN were within 11% on average, but their order was unreliable.", "cross_sections": "Missed badly. 30 of 44 got a value. The 16 that release under three times their relaxation energy were off by a median factor of 10, and by up to 10⁵. The other 14 were off by a median factor of about 6,000, and by up to 10¹⁰ or more, nearly all too low, as were all 7 at attractive centres.", "barriers": "Missed. The cross-sections' own had a value for only 11, which missed by 0.02 eV on average, or as much as their size. Of the 16 classical barriers on the curves, 8 were under 0.1 eV, and the rest were 0.12 to 2.3 eV. So a high barrier or a small cross-section here doesn't show that the real capture is slow."}, "known_error": "A random sample, of 69 levels of 25 defects, was repeated in HSE06 in a cell about twice as large, at one k-point. In gaps over 2 eV the levels moved by 0.3% of the gap on average, the relaxation energies by 1.5% of their mean and the barriers by 5% of theirs. In narrower gaps those were 1.3%, 7% and 27%, the last mostly in a few cases. Cross-sections typically moved under twofold, but at worst by over 10⁵ (in Ge). By the later, fuller set of those repeats, about one in nine distances between the minima, and one in seven Huang–Rhys factors, moved by 10% or more. Searching 26 crossings in all coordinates changed their barriers by about 20% of their mean, and lowered 5 by over 0.1 eV. In a small cell, VASP's HSE06 repeated 172 sums of the two relaxation energies to 0.3% of their mean in the wider gaps, and to 0.5% in the narrower. In one more it ended in another electronic state, and was 55% higher. A barrier that rests on an extended curve is rough. Searching 61 defects again, with three times the random moves, found a lower state at 7 of their 183 stable charges (4%).", "definitions": "Q is the mass-weighted distance along the straight line from the higher charge's minimum (x = 0) to the lower's (x = 1). A charge's relaxation energy is its energy at the other's structure above its own minimum. Its phonon energy is from the cell's curvature along Q about that minimum, and its Huang–Rhys factor counts the phonons in its relaxation. A barrier on the curves is the least classical energy at which the two states meet, with the carrier at its band's edge. Tunnelling or a crossing off the line can make a real activation energy far lower, and a repulsive centre's field adds to it. Marcus's is (released − λ)²/4λ, for the mean relaxation energy λ, where the two are within twofold. A capture is inverted if it releases more than the final charge's relaxation energy. Light's energies are vertical ones, between the level and that band's edge. They're given where they lie in the gap and both charges keep the carrier on the defect, and don't show that it glows. A width is at half height, for a Gaussian. It takes one vibration along the line for all those in the cell, and so is narrower than they would give wherever soft and stiff ones both take part. A cross-section is for direct capture by many phonons alone, into one final structure, and is the coefficient over √(3kT/m), with the density-of-states mass. It leaves out capture through excited or hydrogen-like states, other vibrations, Auger capture and light, so a real one can be far larger. The carrier is taken to be in its band, though many oxides trap holes by themselves. A host's atom between the sites, with an empty site beside it, has sometimes just swung aside by about 1 Å, with its bonds whole. A small v is a vacancy.", "notes_with_values_in_HSE06_unless_they_name_another_method": ["In this host HSE06 traps a hole with no defect, about 0.24 eV from its band's edge. So a defect binds one only by as much as its level is deeper than that.", "Some of these results are doubtful; see the notes after them."], "band_gap_eV": {"HSE06": 4.21, "DD-r²SCAN": 5.54, "HISS": 5.39, "r²SCAN": 3.02}, "level_above_valence_band_eV": {"HSE06": 1.86, "DD-r²SCAN": 2.42, "HISS": 2.41, "r²SCAN": 0.93}, "distance_between_the_minima_u½Å": {"HSE06": 2.92, "DD-r²SCAN": 2.91, "HISS": 2.94, "r²SCAN": 2.82}, "longest_move_of_an_atom_Å": {"HSE06": 0.22, "DD-r²SCAN": 0.22, "HISS": 0.22, "r²SCAN": 0.21}, "part_of_each_relaxation_energy_from_ions_beyond_the_cell_eV": 0.3, "states": [{"charge": 3, "net_spin_μB": 0, "structure_in_HSE06": "One Li lies between the sites, with 4 O at 1.70 to 1.95 Å, 2 Ga at 2.35 to 2.56 Å and 1 N at 2.38 Å. One N lies between the sites, with 2 O at 1.22 to 1.25 Å, 1 Ga at 2.21 Å and 1 Li at 2.38 Å. A 3-fold site of O is empty, 2.36 Å from the Li and 1.66 Å from the N. A 4-fold site of Ga is empty, 1.58 Å from the Li and 1.07 Å from the N. The two empty sites are 1.84 Å apart. Those two atoms are 2.38 Å apart. Of the host's other atoms, these have drawn apart: Ga–O from 1.94 to 2.86 Å.", "relaxation_energy_eV": {"HSE06": 1.66, "DD-r²SCAN": 1.76, "HISS": 1.81, "r²SCAN": 1.4}, "phonon_energy_meV": {"HSE06": 36, "DD-r²SCAN": 38, "HISS": 38, "r²SCAN": 35}, "Huang_Rhys_factor": {"HSE06": 41.0, "DD-r²SCAN": 42.0, "HISS": 44.0, "r²SCAN": 35.0}}, {"charge": 2, "net_spin_μB": 1, "structure_in_HSE06": "One Li lies between the sites, with 4 O at 1.72 to 2.12 Å, 1 N at 2.15 Å and 1 Ga at 2.43 Å. One N lies between the sites, with 2 O at 1.32 to 1.33 Å, 1 Ga at 2.06 Å and 1 Li at 2.15 Å. A 3-fold site of O is empty, 2.16 Å from the Li and 1.59 Å from the N. A 4-fold site of Ga is empty, 1.39 Å from the Li and 1.06 Å from the N. The two empty sites are 1.84 Å apart. Those two atoms are 2.15 Å apart. Of the host's other atoms, these have drawn apart: Ga–O from 1.94 to 2.82 Å.", "relaxation_energy_eV": {"HSE06": 1.66, "DD-r²SCAN": 1.76, "HISS": 1.79, "r²SCAN": 1.51}, "phonon_energy_meV": {"HSE06": 39, "DD-r²SCAN": 40, "HISS": 40, "r²SCAN": 39}, "Huang_Rhys_factor": {"HSE06": 39.0, "DD-r²SCAN": 40.0, "HISS": 41.0, "r²SCAN": 35.0}}], "electron_capture": {"reaction": "Li_Ga–N_O(+3) + e⁻ → Li_Ga–N_O(+2)", "centre": "attractive", "energy_released_eV": {"HSE06": 2.34, "DD-r²SCAN": 3.12, "HISS": 2.98, "r²SCAN": 2.1}, "barrier_rests_on_an_extended_curve_in": "HSE06, DD-r²SCAN, HISS and r²SCAN", "barrier_on_the_curves_eV": {"HSE06": 0.08, "r²SCAN": 0.08}, "Marcus's_barrier_eV": {"HSE06": 0.07, "DD-r²SCAN": 0.26, "HISS": 0.19, "r²SCAN": 0.07}, "emitted_light_eV": {"HSE06": 0.68, "DD-r²SCAN": 1.36, "HISS": 1.18, "r²SCAN": 0.58}, "its_width_at_0_K_eV": {"DD-r²SCAN": 0.64, "HISS": 0.64}, "absorbed_light_that_frees_the_carrier_eV": {"HSE06": 4.0, "DD-r²SCAN": 4.88, "HISS": 4.78}, "doubts_on_the_cross_section": "An attractive centre often captures much faster through its hydrogen-like states.", "direct_multiphonon_cross_section_at_300_K_cm²": {"HSE06": 4.1e-15, "DD-r²SCAN": 1.1e-17, "HISS": 9.9e-17, "r²SCAN": 4.9e-15}, "its_range_among_the_hybrids_in_decades": 2.6, "in_HSE06": {"coupling_eV_per_u½Å": 0.013, "coupling_taken_at": "Li_Ga–N_O(+2)", "Sommerfeld_factor_at_300_K": 23.0, "coefficient_at_300_K_cm³_per_s": 9.2e-08, "cross_section_cm²": {"150 K": 4.6e-15, "450 K": 4.2e-15}, "its_activation_energy_near_300_K_eV": 0.0}}, "hole_capture": {"reaction": "Li_Ga–N_O(+2) + h⁺ → Li_Ga–N_O(+3)", "centre": "repulsive", "energy_released_eV": {"HSE06": 1.86, "DD-r²SCAN": 2.42, "HISS": 2.41, "r²SCAN": 0.93}, "barrier_on_the_curves_eV": {"HSE06": 0.01, "DD-r²SCAN": 0.07, "HISS": 0.06, "r²SCAN": 0.05}, "Marcus's_barrier_eV": {"HSE06": 0.01, "DD-r²SCAN": 0.06, "HISS": 0.05, "r²SCAN": 0.05}, "emitted_light_eV": {"HSE06": 0.21, "DD-r²SCAN": 0.66, "HISS": 0.61}, "absorbed_light_that_frees_the_carrier_eV": {"HSE06": 3.53, "DD-r²SCAN": 4.18, "HISS": 4.21, "r²SCAN": 2.44}, "doubts_on_the_cross_section": "A point charge overstates the repulsion of so heavy or weakly screened a carrier.", "direct_multiphonon_cross_section_at_300_K_cm²": {"HSE06": 2.1e-24, "DD-r²SCAN": "under 1e-24", "HISS": "under 1e-24", "r²SCAN": "under 1e-24"}, "in_HSE06": {"coupling_eV_per_u½Å": 0.0053, "coupling_taken_at": "Li_Ga–N_O(+3)", "Sommerfeld_factor_at_300_K": 2.8e-09, "coefficient_at_300_K_cm³_per_s": 1.3e-17, "cross_section_cm²": {"150 K": "under 1e-24", "450 K": 3.1e-23}, "its_activation_energy_near_300_K_eV": 0.19}}, "agreement_between_methods": {"the_level_lies": {"in the gap's lower half": "HSE06, DD-r²SCAN, HISS and r²SCAN"}, "the_lower_barrier_on_the_curves_is": {"the hole's": "HSE06, DD-r²SCAN and HISS", "neither, within 0.05 eV or both too high": "r²SCAN"}, "the_electron's_capture_is": {"inverted": "HSE06, DD-r²SCAN, HISS and r²SCAN"}, "the_hole's_capture_is": {"inverted": "HSE06, DD-r²SCAN and HISS", "not inverted": "r²SCAN"}, "range_of_λ_among_the_hybrids_as_percent_of_its_mean": 8}, "atoms_in_HSE06": {"orbital_that_takes_the_carrier": "By Löwdin's projections at x = 0.5 and one k-point, which can make like atoms differ, it has 46% on N1 (mostly p), 22% on O1 (mostly p) and 20% on O2 (mostly p), and 1% on the half of the atoms that is furthest from the defect.", "bonds_and_near_distances_that_change_most_Å_from_+3_to_+2": ["Ga5–O1 2.479 → 2.167", "Li1–N1 2.375 → 2.151", "Ga6–O1 2.407 → 2.219", "O4–Li1 1.933 → 2.119", "O2–Ga4 2.329 → 2.151", "Ga1–N1 2.209 → 2.059"], "columns": "atom | place at x = 0, in Å from the defect's middle | move to x = 1, in Å | moments at x = 0 and 1, in μB | Bader charges likewise", "nearest_atoms": ["Li1 | -0.78 1.00 0.71 | 0.10 -0.17 -0.11 | 0.00 0.01 | 0.87 0.88", "N1 | 0.94 -0.44 -0.08 | -0.07 -0.03 -0.03 | 0.00 0.50 | 0.51 0.12", "O1 | 1.40 0.16 -1.03 | 0.18 -0.05 -0.04 | 0.00 0.18 | -0.61 -0.78", "O2 | 0.89 0.14 1.02 | 0.09 -0.04 0.07 | 0.00 0.20 | -0.69 -0.80", "O3 | -0.65 2.06 -0.61 | -0.01 0.01 0.01 | 0.00 0.00 | -1.38 -1.37", "O4 | -1.33 1.92 2.32 | 0.01 0.01 -0.01 | 0.00 0.00 | -1.36 -1.36", "O5 | -2.62 0.43 0.38 | -0.01 0.00 -0.01 | 0.00 0.00 | -1.36 -1.36", "Ga1 | 0.70 -2.64 -0.11 | -0.03 0.12 -0.02 | 0.00 0.02 | 1.95 1.94", "Ga2 | -2.74 -1.02 -0.84 | 0.00 -0.01 -0.01 | 0.00 0.00 | 2.00 2.00", "Ga3 | -2.48 0.43 2.24 | 0.03 0.01 -0.01 | 0.00 0.00 | 1.97 1.97", "Ga4 | 0.50 -1.16 2.91 | 0.05 0.04 -0.11 | 0.00 0.01 | 2.05 2.05", "Ga5 | 3.84 0.48 -0.75 | -0.15 -0.04 0.03 | 0.00 0.01 | 2.03 2.05", "Ga6 | 1.93 -1.15 -2.98 | -0.01 0.03 0.09 | 0.00 0.00 | 2.04 2.05"]}, "curves_in_HSE06": {"columns": "x | Q in u½Å | the cell's energy in eV above its own minimum, of Li_Ga–N_O(+3) | of Li_Ga–N_O(+2). Brackets mark a point that the curve leaves out, as one charge's electrons are changing their state there or before it, and a dash one that wasn't obtained.", "points": ["-1.47 | -4.30 | 2.587 | –", "-1.06 | -3.10 | 1.387 | –", "-0.68 | -1.99 | 0.590 | –", "-0.32 | -0.94 | 0.135 | (2.102)", "0.00 | 0.00 | 0.000 | 1.365", "0.25 | 0.73 | 0.084 | 0.798", "0.50 | 1.46 | 0.339 | 0.366", "0.75 | 2.19 | 0.765 | 0.094", "1.00 | 2.92 | 1.359 | 0.000", "1.31 | 3.82 | 2.277 | 0.151", "1.61 | 4.70 | 3.293 | 0.612", "1.91 | 5.58 | (4.383) | 1.413", "2.22 | 6.48 | – | 2.613"]}, "repeats": {"HSE06_in_80_sites_at_one_k_point": {"level_above_valence_band_eV": 1.87, "distance_u½Å": 2.68, "relaxation_energies_eV": [1.64, 1.66], "barriers_eV": {"electron": 0.08, "hole": 0.01}, "sum_of_that_cell's_own_two_relaxation_energies_at_those_structures_eV": {"HSE06 in our DFT code": 2.538, "HSE06 in VASP 6.6.1, at 600 eV": 2.532}}}, "host_crystal": {"primitive_cell_Å": ["0.0000 3.0398 0.0000", "-1.3888 0.0000 5.6410", "6.1283 -1.5199 0.0022"], "supercell_matrix": [[-2, -2, -1], [-4, 1, 0], [1, -1, -2]], "nearest_image_Å": 12.6, "means_over_directions_in_r²SCAN": {"optical_permittivity": 3.78, "static_permittivity": 11.0, "mean_longitudinal_optical_phonon_meV": 80}, "masses_of_one_band_and_valley_in_HSE06": {"electron": {"density_of_states": 0.27, "harmonic_mean": 0.27}, "hole": {"density_of_states": 3.7, "harmonic_mean": 3.6}}}, "notes_on_the_results": {"notes_with_values_in_HSE06_unless_they_name_another_method": ["In Li_Ga–N_O(+3), Li has left its site.", "In Li_Ga–N_O(+3), N has left its site.", "In Li_Ga–N_O(+2), Li has left its site.", "In Li_Ga–N_O(+2), N has left its site."]}, "run_times": ["HSE06 relaxation and search for lower electronic states in our DFT code, 3 runs (170 atoms): 25 to 28 s each on one H100.", "HSE06 in our DFT code: both charges' relaxations, the points of both curves, and the searches for lower electronic states, 2 runs (80 to 170 atoms): 120 to 189 s each on one H100.", "HSE06 relaxation of the perfect supercell, and band edges in the primitive cell, in our DFT code, 2 runs (80 to 170 atoms): 13 to 19 s each on one H200.", "HSE06 electron–phonon couplings with the band edges in our DFT code (170 atoms): 178 s on one H100.", "DD-r²SCAN in our DFT code: both charges' relaxations, the points of both curves, and the searches for lower electronic states (170 atoms): 249 s on one H100.", "DD-r²SCAN relaxation of the perfect supercell, and band edges in the primitive cell, in our DFT code (170 atoms): 17 s on one H200.", "HISS in our DFT code: both charges' relaxations, the points of both curves, and the searches for lower electronic states (170 atoms): 313 s on one H100.", "HISS relaxation of the perfect supercell, and band edges in the primitive cell, in our DFT code (170 atoms): 51 s on one H200.", "r²SCAN in our DFT code: both charges' relaxations, the points of both curves, and the searches for lower electronic states (170 atoms): 1,236 s on 32 vCPUs (AMD EPYC 9755).", "r²SCAN relaxation of the perfect supercell, and band edges in the primitive cell, in our DFT code (170 atoms): 20 s on 32 vCPUs (AMD EPYC)."]}